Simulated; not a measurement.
{"formula": "Sr2Cu2Ag", "space_group": "Immm", "property": "optical response and colour of a metal", "method": {"name": "r²SCAN", "program": "dft", "known_error": "In our tests on 21 metals, its reflectance near 633 nm missed the measured one by 4 percentage points in the median, but by 19 to 28 in copper, TiN and AuAl₂, and in an earlier test by 38 in VN."}, "notes": ["The spectrum is that of independent particles, without local fields or spin–orbit coupling. The free electrons' damping isn't calculated, but taken as 0.1 eV. The transitions between bands are smeared by 0.1 eV, and their lifetimes, which would smooth peaks and dips, are left out.", "A reflectance is a flat surface's at normal incidence, and the colour is that of its mirror reflection in daylight. They and ε are means over polarisations. The film is free-standing and has that mean ε, and the sunlight is AM1.5G. The sphere is far smaller than the wavelength, and a value for a range is a mean over photon energy.", "r²SCAN puts the filled d bands of Cu and Ag too high, so any transitions from them begin too low, in a true metal by some tenths of an eV.", "The lowest plasmon is taken as the first energy at which ε₁ rises through zero with an ε₂ under 2, or under 5 if that zero is sharp. The strongest peak of energy loss can lie far higher."], "values": {"unscreened_plasma_energy_of_free_electrons_eV": 3.95, "least_unscreened_plasma_energy_over_polarisations_eV": 3.14, "polarisation_of_plasmon_and_onset": "along a", "lowest_plasmon_eV": 7.2, "interband_onset_eV": null, "reflectance_percent": {"450 nm": 52, "550 nm": 60, "633 nm": 63, "650 nm": 63}, "permittivity_at_633_nm": {"ε1": -8.6, "ε2": 9.0}, "interband_ε2": {"0.5 eV": 78, "0.75 eV": 57, "1 eV": 33, "1.25 eV": 20, "1.5 eV": 14, "2 eV": 8.5, "3 eV": 4.8, "5 eV": 2.9}, "plasmonic_quality_−ε1/ε2_at_633_nm": 0.95, "colour_CIELAB": {"L*": 82, "a*": 0, "b*": 7, "C*": 7}, "sunlight_absorbed_by_an_opaque_piece_percent": 34, "daylight_through_a_10_nm_film_percent": 45, "width_of_hyperbolic_range_eV": 0.0, "absorption_of_a_small_sphere_in_water_um2_per_um3": {"400 to 700 nm": 33, "700 to 1350 nm": 6.5}, "mean_interband_ε2_from_800_to_2500_nm": 39}, "structure": {"cell": {"a": 4.532, "b": 5.71, "c": 9.311}, "sites": [["Sr", "4i", 0, 0, 0.2997], ["Cu", "4g", 0, 0.2731, 0], ["Ag", "2b", 0, 0.5, 0.5]], "relaxed_in": "r²SCAN", "starting_structure": "a calculated one from the Open Quantum Materials Database"}, "ground_state": {"method": "r²SCAN", "program": "dft", "energy_above_hull_meV_per_atom": 87, "magnetic_order": "none"}, "notes_on_the_results": {"notes": ["The free electrons' plasma energy is 3.95 eV (4.5 along a, 4.1 along b and 3.1 along c). The plasmon is given for light polarised along a, where the crystal conducts best. With the transitions between bands, the lowest plasmon lies at 7.20 eV, where that polarisation's ε₁ rises through zero and ε₂, with the free electrons' part, is 1.6. By axis, the lowest plasmons are: 7.20 eV along a, 5.94 eV along b and none under 8 eV (a zero at 2.08 eV is too damped) along c.", "For light polarised along a, the ε₂ of the transitions between bands is already over 1 at 0.3 eV, the lowest energy that is looked at, so no onset is given. A clear window, in which it stays under 1 just above the plasmon, is looked for only where the plasmon lies under 5 eV.", "At 633 nm, by axis, ε is −11 + 8.0i along a, −15 + 11i along b and −0.54 + 8.2i along c. Depending on the polarisation, it reflects 72% along a, 75% along b and 40% along c, a contrast of 35 points.", "Between 0.5 and 5 eV, a small sphere of it in water absorbs with its most prominent peak at 4.28 eV, where its cross-section for each volume is 140 μm² per μm³ and ε is −2.7 + 2.2i for the polarisation that absorbs most. The sphere's plasmon needs ε₁ near −3.5 and a small ε₂.", "From 2.94 eV to 3.99 eV, ε₁ is negative for one polarisation and positive for another, and that is the widest of several such stretches. But to count as hyperbolic it has to be larger in size than ε₂ in both, and no such range is 0.05 eV wide. Within that stretch it comes nearest at 3.20 eV, where ε is −2.4 + 4.9i along a, −4.2 + 4.6i along b and 1.8 + 5.8i along c."]}, "run_times": {"this_property": ["r²SCAN single point with independent-particle optics (5 atoms, 576 k-points, 288-point k-mesh for the optics, 84 bands, k·p interpolation between the k-points): 84 s on 4 vCPUs (AMD EPYC)."]}}